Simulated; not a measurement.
{"formula": "Y2NiIrZn", "space_group": "Imm2", "property": "electric field gradients and quadrupole couplings", "method": {"name": "r²SCAN", "program": "our DFT code", "known_error": "These runs use's own PAW data, which differ from the ground state's."}, "notes": ["The gradients are for atoms at rest. Vzz is the tensor's principal value of largest size. A coupling is the size of eQVzz/h, for the isotope's tabulated quadrupole moment Q (Stone, IAEA, INDC(NDS)-0833, 2021).", "Spin–orbit coupling is left out, which can move the gradients at and beside Ir. In our tests it moved some heavy elements' by next to nothing, and Bi's in Bi₂Se₃ by over half."], "caution": "Some of these results are doubtful; see the notes after them.", "values": {"sites": {"Y": {"Vzz_1e21_V_per_m2": -6.75, "asymmetry": 0.82}, "Ni": {"Vzz_1e21_V_per_m2": 6.34, "asymmetry": 0.7, "isotope": "61Ni", "quadrupole_coupling_size_MHz": 24.8, "highest_NQR_line_MHz": 13.4}, "Ir": {"Vzz_1e21_V_per_m2": -28.1, "asymmetry": 0.9, "Vzz_axis": "along c (towards a neighbouring Ni)", "isotope": "191Ir", "quadrupole_coupling_size_MHz": 555, "highest_NQR_line_MHz": 313}, "Zn": {"Vzz_1e21_V_per_m2": 9.29, "asymmetry": 0.49, "isotope": "67Zn", "quadrupole_coupling_size_MHz": 27.4, "highest_NQR_line_MHz": 7.87}}}, "structure": {"cell": {"a": 4.163, "b": 8.258, "c": 5.575}, "sites": [["Y", "4d", 0, 0.2976, 0], ["Ni", "2a", 0, 0, 0.2537], ["Ir", "2a", 0, 0, 0.7155], ["Zn", "2b", 0, 0.5, 0.5033]], "relaxed_in": "r²SCAN", "starting_structure": "a calculated one from the Open Quantum Materials Database"}, "ground_state": {"method": "r²SCAN", "program": "our DFT code", "energy_above_hull_meV_per_atom": 0, "magnetic_order": "none"}, "notes_on_the_results": {"notes": ["By Löwdin's projections in our DFT code, Ir's d orbitals hold 8.26 electrons, and dxy + dx²−y² − (dxz + dyz)/2 − dz² is +0.09, with z along the axis of Vzz. These counts move charge from anions to cations, so they compare only between sites with like neighbours, and to about 0.03 electron. A positive imbalance makes Vzz more positive, but uneven p orbitals, which aren't counted, often outweigh it.", "The gradient at Ir is less sure than the known error says.", "The gradient at Ni is less sure than the known error says. In our repeats of gradients over 0.3 × 10²¹ V/m² that passed our other checks, our DFT code's and VASP's sizes differed by over a quarter at 17 of 48 sites of Ni, against 4% of the sites of most other elements.", "At Y, Ni and Zn, a coarser mesh of k-points may change the gradient by up to a quarter, or by 0.04 × 10²¹ V/m² where it is small.", "Where the asymmetry is near 1, Vzz's sign and axis say little."]}, "run_times": {"this_property": ["Our DFT code, r²SCAN single point with electric field gradients (5 atoms, 4,000 k-points): 80 s on 4 vCPUs (Intel Xeon).", "Our DFT code, r²SCAN single point with electric field gradients on a coarser k-mesh as a check (5 atoms, 1,944 k-points): 52 s on 4 vCPUs (Intel Xeon).", "Our DFT code, r²SCAN single point (5 atoms, 864 k-points): 29 s on 4 vCPUs (AMD EPYC).", "Together these used 11 vCPU-minutes."]}}